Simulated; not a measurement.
{"formula": "V3Ni2Rh3", "space_group": "Immm", "property": "plasma frequency and Fermi velocity", "method": {"name": "r²SCAN", "program": "The DFT code and BoltzTraP2 26.3.1", "known_error": "In our tests on 28 metals, its plasma frequencies missed the measured ones by 13% in the median and were mostly too high, most of all in the magnets Fe and FeSn, at 1.7 and 2.6 times the measured."}, "notes": ["BoltzTraP2 interpolated the bands from 1196 irreducible k-points. The sums over the Fermi surface are at 300 K, without spin–orbit coupling. The plasma frequency is Drude's, unscreened. All electrons are taken to have one mean free path λ, which isn't calculated. Correlations that make electrons heavier are left out.", "These are the figures of the magnetic order that is given, and can change much with that order.", "The remaining notes are on the crystal's structure and ground state.", "r²SCAN can give a metal moments that are too large, or that the real one lacks, and can choose the wrong order."], "structure": {"cell": {"a": 3.555, "b": 3.739, "c": 15.322}, "sites": [["V", "2a", 0, 0, 0], ["V", "4j", 0.5, 0, 0.3645], ["Ni", "4i", 0, 0, 0.2516], ["Rh", "2c", 0.5, 0.5, 0], ["Rh", "4j", 0.5, 0, 0.1277]], "relaxed_in": "r²SCAN", "starting_structure": "a calculated one from the Alexandria database"}, "values": {"plasma_frequency_eV": 3.95, "rms_fermi_velocity_1e5_m_per_s": 3.21, "resistivity_times_mean_free_path_1e-16_ohm_m2": 11.2, "lowest_plasma_frequency_eV": 2.5, "highest_plasma_frequency_eV": 4.61, "resistivity_times_mean_free_path_along_best_axis_1e-16_ohm_m2": 7.74, "resistivity_times_mean_free_path_along_worst_axis_1e-16_ohm_m2": 30.2}, "ground_state": {"method": "r²SCAN", "program": "dft", "energy_above_hull_meV_per_atom": 50, "magnetic_order": "antiferromagnetic"}, "notes_on_the_results": {"notes": ["The plasma frequency is 4.61 eV along a, 4.40 along b and 2.50 along c, with a root mean square of 3.95. On their own k-mesh, these sums have 0.74 states per eV and atom at the Fermi level.", "The resistivity times λ is 7.74 × 10⁻¹⁶ Ω m² along a, 9.39 along b and 30.2 along c, with a harmonic mean of 11.2."]}, "run_times": {"this_property": ["r²SCAN single point with band energies, 14 runs (16 atoms, 512 k-points, spin-polarised): from 32 s (bands at 160 k-points) to 2.0 min (bands at 240 k-points) on 16 vCPUs, summing to 16 min.", "BoltzTraP2, band interpolation and Boltzmann transport, 4 runs (16 atoms, 38 bands): from 6 s (85 irreducible k-points) to 15 s (1,196 irreducible k-points) on 4 vCPUs (Intel Xeon), summing to 36 s.", "Together these used 4.4 vCPU-hours."]}}